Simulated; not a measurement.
{"material": "Al0.75Sc0.25N with Y on 8.33% of the cation sites, stress-free", "series": ["Wurtzites with 4 Y on cation sites, in a cell of 48 formula units, stress-free: the host changes", "Al0.75Sc0.25N with 4 X on cation sites, in a cell of 48 formula units, stress-free: the element X changes", "Al0.75Sc0.25N with n Y on cation sites, in a cell of 48 formula units, stress-free: the number n changes"], "method": "Plane-wave PAW DFT in our DFT code, with static nuclei, in a neutral periodic cell of 48 formula units, Al32Sc12Y4N48. Structures were searched with the learned potential PET-MAD, which also proposed the steps, and relaxed on r²SCAN+rVV10's forces at the k-point (¼, ¼, ¼). Values in r²SCAN, PBEsol and LDA are each relaxed again in that functional, on its own lattice, and HSE06's are single points on the r²SCAN+rVV10 structures. Energies, gaps and charges are taken on four k-points that include Γ, after a search for lower electronic states, which also tries spin in the main method, and in the others if the gap is narrow. A gap is between the last filled and the first empty level there, a defect's included. The smooth cutoff is centred at 570 eV, or 510 eV in HSE06. The cell's size and c/a are free, and it keeps its hexagonal shape. The cations are in one fixed quasi-random arrangement. Coordinations are Hoppe's effective ones, with their weighted bond lengths. The dopants' and vacancies' sites aren't searched again in the reversed state, so it can differ in energy. Uniform reversal is a climbing elastic band on which the columns of atoms along c are held in step. The atoms are otherwise free. A barrier is its top over the starting state. That top wasn't tested for a second unstable direction, so a lower way may lie beside it. The polarisation is half the charge that a reversal moves along c, by Berry phases. Those phases, and the images' and the reversed state's energies, are at (¼, ¼, ¼). The steepest slope is the field along c at which the band's own path would run downhill throughout. Nothing is relaxed in a field, so it only estimates the intrinsic coercive field. Real films switch by nuclei and moving walls, at lower fields. The free path holds no atoms, and its barrier depends on the cell's size. It was searched with PET-MAD, on which its way between the saddles rests. The other methods have only the saddle that is highest in the main one.", "known_errors": ["The checks against measurements give mean differences, for r²SCAN+rVV10 unless another method is named. Our marks were set beforehand. A value's is in brackets, and changes between compositions or stresses have to be within 50% of their size, with 80% going the right way.", "The polarisation, against the remanent one of AlScN, AlBN, AlYN, AlGdN, GaScN and ZnMgO films: 7% off on 15 values (mark 10%); the changes are 37% off; 6 of 6 go the right way. This met our marks.", "The steepest slope of a uniform reversal's energy against its polarisation, in stress-free cells, against alloy films' coercive fields: 4.0 times as large on 9 values (mark 50%). This missed our marks. In clamped AlScN it's 6 times. Films switch by nuclei and moving walls.", "That slope's relative changes, against those of coercive fields: the changes are 39% off; 12 of 14 go the right way. This met our marks.", "Barriers have no measured values. Other dopants weren't checked, nor the effects of vacancies.", "VASP's r²SCAN+rVV10 differs by 1% on 6 barriers (of 228 meV per formula unit on average).", "In undoped crystals, on 24 barriers (of 409 meV per formula unit on average), the differences from the RPA are 3% for r²SCAN+rVV10, 4% for r²SCAN, 8% for PBEsol, 4% for LDA and 2% for HSE06.", "The free path is searched twice, the second time harder, and the lower sound one is kept. ", "Our DFT code warns that the Berry phases' mesh is coarse, but 2×2×4 k-points changed 7 polarisations by 0.2% at most.", "Another quasi-random arrangement of the dopants changed 12 uniform barriers by 4% on average, and 19 meV per formula unit at most."], "starting_state": {"r²SCAN+rVV10": {"a_A": 3.284, "c_A": 5.031, "c_over_a": 1.532, "mean_u": 0.3954, "least_and_most_buckling_of_a_column_A": [0.28, 0.64], "volume_per_cation_site_A3": 23.49, "by_element": {"Al": {"coordination": 4.0, "bond_A": 1.91, "bader_charge_e": 2.49}, "Y": {"coordination": 4.1, "bond_A": 2.205, "bader_charge_e": 1.96}, "Sc": {"coordination": 4.0, "bond_A": 2.085, "bader_charge_e": 1.88}, "N": {"coordination": 3.7, "bond_A": 1.951, "bader_charge_e": -2.29}}}, "gap_eV": {"r²SCAN+rVV10": 3.63, "HSE06": 4.51}}, "uniform_reversal": {"by the layered hexagonal structure": {"motion": "Each buckled layer flattens, and buckles the other way.", "barrier_meV_per_formula_unit": {"r²SCAN+rVV10": 124.5, "r²SCAN": 133.8, "PBEsol": 88.5, "LDA": 84.1, "HSE06": 120.8}, "polarisation_uC_per_cm2": {"r²SCAN+rVV10": 108.7, "r²SCAN": 109.2, "PBEsol": 107.0, "LDA": 107.7}, "steepest_slope_as_a_field_there_and_back_MV_per_cm": {"r²SCAN+rVV10": [16.8, 15.3], "r²SCAN": [17.8, 16.4], "PBEsol": [12.7, 11.5], "LDA": [12.5, 11.2]}, "reversed_state's_energy_meV_per_formula_unit": {"r²SCAN+rVV10": 14.6, "r²SCAN": 14.1, "PBEsol": 12.7, "LDA": 13.7}, "r²SCAN+rVV10": {"anions'_mean_travel_against_the_cations_A": 1.059, "effective_charge_of_an_anion_over_that_travel_e": -3.01, "images": {"charge_switched_uC_per_cm2": [0.0, 7.1, 17.4, 32.7, 54.7, 85.5, 128.4, 150.0, 170.9, 188.0, 200.8, 210.2, 217.4], "energy_meV_per_formula_unit": [0.0, 7.5, 30.9, 67.1, 103.4, 121.4, 123.9, 118.8, 99.0, 69.0, 40.9, 21.5, 14.6], "largest_force_left_eV_per_A": 0.04}}, "top": {"r²SCAN+rVV10": {"a_A": 3.444, "c_A": 4.379, "c_over_a": 1.272, "mean_u": 0.518, "least_and_most_buckling_of_a_column_A": [-0.09, -0.04], "volume_per_cation_site_A3": 22.49, "by_element": {"Al": {"coordination": 4.3, "bond_A": 1.968, "bader_charge_e": 2.5}, "Y": {"coordination": 4.9, "bond_A": 2.219, "bader_charge_e": 1.95}, "Sc": {"coordination": 4.7, "bond_A": 2.112, "bader_charge_e": 1.88}, "N": {"coordination": 4.3, "bond_A": 2.011, "bader_charge_e": -2.3}}}, "gap_eV": {"r²SCAN+rVV10": 2.04, "HSE06": 2.84}}}}, "lowest_free_path_found": {"search": "PET-MAD relaxed 10 paths, towards 1 reversed state. The one that was kept, by its r²SCAN+rVV10 top, began as the route by the layered hexagonal structure, taken by single columns. It has 19 high summits in PET-MAD, of which r²SCAN+rVV10 refined 1.", "barrier_meV_per_formula_unit": {"r²SCAN+rVV10": 64.3, "r²SCAN": 61.9, "PBEsol": 59.8, "LDA": 62.0, "HSE06": 60.0}, "r²SCAN+rVV10": {"barrier_eV_per_cell": 3.09, "barrier_over_the_lowest_uniform_one": 0.52, "columns_at_the_top": {"under a fifth of the way": 10, "on their way": 1, "over four fifths of the way": 13}}, "top": {"r²SCAN+rVV10": {"a_A": 3.308, "c_A": 5.016, "c_over_a": 1.516, "mean_u": 0.5176, "least_and_most_buckling_of_a_column_A": [-0.63, 0.63], "volume_per_cation_site_A3": 23.77, "by_element": {"Al": {"coordination": 3.9, "bond_A": 1.907, "bader_charge_e": 2.49}, "Y": {"coordination": 4.2, "bond_A": 2.222, "bader_charge_e": 1.98}, "Sc": {"coordination": 4.0, "bond_A": 2.085, "bader_charge_e": 1.89}, "N": {"coordination": 3.6, "bond_A": 1.947, "bader_charge_e": -2.3}}}, "gap_eV": {"r²SCAN+rVV10": 3.08, "HSE06": 3.91}}}, "changes": {"from": "AlN with Sc on 25% of the cation sites, stress-free", "the barrier to uniform reversal by the layered hexagonal structure, in meV per formula unit": {"r²SCAN+rVV10": 7.1, "r²SCAN": 7.0, "PBEsol": 3.1, "LDA": 4.3, "HSE06": 5.5, "methods_agree_on_the_sign": "yes"}, "the barrier on the lowest free path found, in meV per formula unit": {"r²SCAN+rVV10": -10.9, "r²SCAN": -11.3, "PBEsol": -11.6, "LDA": -11.4, "HSE06": -12.3, "methods_agree_on_the_sign": "yes"}, "the polarisation that reverses by the layered hexagonal structure, in μC/cm²": {"r²SCAN+rVV10": -8.2, "r²SCAN": -8.1, "PBEsol": -8.6, "LDA": -8.9, "methods_agree_on_the_sign": "yes"}}, "r²SCAN+rVV10_structure_at_the_top_by_the_layered_hexagonal_structure": {"cell_A": [[10.332, 0.0, 0.0], [0.0, 11.93, 0.0], [0.0, 0.0, 8.758]], "fractional_positions": {"Al": "0.9980 0.0004 0.9698; 0.1590 0.2422 0.9828; 0.0007 0.1575 0.2253; 0.1675 0.4076 0.2168; 0.9973 0.9981 0.4680; 0.1619 0.2447 0.4567; 0.9984 0.1518 0.7132; 0.9998 0.4961 0.9773; 0.1615 0.9228 0.2239; 0.9989 0.4960 0.4613; 0.1634 0.7556 0.4725; 0.9921 0.6722 0.7137; 0.1587 0.9182 0.7133; 0.3327 0.1693 0.2191; 0.4988 0.4121 0.2234; 0.5060 0.2470 0.4639; 0.3335 0.4995 0.9746; 0.5032 0.7588 0.9621; 0.5011 0.9243 0.2225; 0.5018 0.7601 0.4755; 0.5041 0.9209 0.7153; 0.8435 0.2363 0.9707; 0.6706 0.1614 0.2282; 0.6693 0.9994 0.4666; 0.8366 0.2347 0.4675; 0.6716 0.1567 0.7110; 0.8320 0.7599 0.9576; 0.8350 0.9255 0.2264; 0.6665 0.5042 0.4630; 0.8309 0.7605 0.4805; 0.6683 0.6805 0.7082; 0.8346 0.9217 0.7116", "Y": "0.1613 0.4103 0.7255; 0.9935 0.6701 0.2261; 0.8318 0.4071 0.7167; 0.6703 0.5125 0.9755", "Sc": "0.1587 0.7534 0.9635; 0.3270 0.9984 0.9726; 0.5065 0.2476 0.9773; 0.3317 0.9990 0.4675; 0.3318 0.1656 0.7192; 0.5053 0.4161 0.7136; 0.3377 0.6733 0.2195; 0.3319 0.4979 0.4618; 0.3369 0.6749 0.7181; 0.6730 0.9966 0.9728; 0.8354 0.3999 0.2250; 0.6632 0.6833 0.2321", "N": "0.9994 0.9988 0.2331; 0.1640 0.2432 0.2242; 0.0044 0.1596 0.4718; 0.1554 0.4060 0.4644; 0.9982 0.9954 0.7247; 0.1503 0.2286 0.7356; 0.0004 0.1588 0.9870; 0.1657 0.4143 0.9912; 0.0093 0.4862 0.2289; 0.1721 0.7668 0.2341; 0.9976 0.6660 0.4880; 0.1533 0.9151 0.4772; 0.9958 0.5176 0.7311; 0.1527 0.7585 0.7214; 0.9798 0.6621 0.9662; 0.1518 0.9223 0.9805; 0.3313 0.0044 0.2282; 0.5041 0.2456 0.2343; 0.3328 0.1788 0.4708; 0.5099 0.4099 0.4688; 0.3310 0.9883 0.7248; 0.5177 0.2409 0.7238; 0.3246 0.1731 0.9859; 0.4886 0.4184 0.9867; 0.3323 0.4896 0.2238; 0.4972 0.7699 0.2371; 0.3334 0.6791 0.4780; 0.5109 0.9195 0.4777; 0.3399 0.5043 0.7327; 0.5120 0.7635 0.7209; 0.3453 0.6668 0.9764; 0.4981 0.9131 0.9807; 0.6671 0.0007 0.2340; 0.8368 0.2278 0.2399; 0.6673 0.1617 0.4727; 0.8344 0.4108 0.4680; 0.6679 0.9977 0.7220; 0.8368 0.2198 0.7197; 0.6834 0.1680 0.9863; 0.8516 0.3974 0.9833; 0.6587 0.5005 0.2401; 0.8251 0.7736 0.2427; 0.6657 0.6740 0.4815; 0.8333 0.9245 0.4808; 0.6626 0.5214 0.7142; 0.8320 0.7601 0.7146; 0.6682 0.6962 0.9733; 0.8475 0.9147 0.9780"}}, "run_times": ["one route's r²SCAN+rVV10 relaxations and elastic bands in our DFT code, with starts and steps from PET-MAD (96 atoms): 638 s on 8 vCPUs (AMD EPYC).", "a search for paths with PET-MAD, and its r²SCAN+rVV10 saddles in our DFT code, 2 runs (96 atoms): 4,018 to 12,154 s each on 8 vCPUs (AMD EPYC, Intel Xeon).", "r²SCAN+rVV10 single points in our DFT code, with a search for lower electronic states and Bader charges (96 atoms): 1,141 s on 8 vCPUs (Intel Xeon).", "the phases, bands and saddle relaxed again in r²SCAN, in our DFT code, with steps from PET-MAD (96 atoms): 782 s on 8 vCPUs (Intel Xeon).", "r²SCAN single points in our DFT code, with a search for lower electronic states (96 atoms): 818 s on 8 vCPUs (Intel Xeon).", "the phases, bands and saddle relaxed again in PBEsol, in our DFT code, with steps from PET-MAD (96 atoms): 835 s on 8 vCPUs (Intel Xeon).", "PBEsol single points in our DFT code, with a search for lower electronic states (96 atoms): 135 s on 8 vCPUs (Intel Xeon).", "the phases, bands and saddle relaxed again in LDA, in our DFT code, with steps from PET-MAD (96 atoms): 939 s on 8 vCPUs (Intel Xeon).", "LDA single points in our DFT code, with a search for lower electronic states (96 atoms): 118 s on 8 vCPUs (Intel Xeon).", "HSE06 single points in our DFT code, with a search for lower electronic states (96 atoms): 1,160 s on 16 vCPUs (Intel Xeon).", "r²SCAN+rVV10 single points in our DFT code, with a search for lower electronic states and Berry phases (96 atoms): 685 s on 8 vCPUs (Intel Xeon).", "r²SCAN single points in our DFT code, with a search for lower electronic states and Berry phases (96 atoms): 511 s on 8 vCPUs (Intel Xeon).", "PBEsol single points in our DFT code, with a search for lower electronic states and Berry phases (96 atoms): 196 s on 8 vCPUs (Intel Xeon).", "LDA single points in our DFT code, with a search for lower electronic states and Berry phases (96 atoms): 202 s on 8 vCPUs (Intel Xeon)."]}